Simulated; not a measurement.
{"formula": "CaTaO2N", "space_group": "Pmc2_1", "property": "the gap and the moments in a hybrid functional", "method": {"name": "a hybrid functional, starting from the crystal as relaxed in r²SCAN", "program": "dft", "settings": {"hybrid": "B3LYP"}, "run_in": "B3LYP", "as_run": ["The DFT code calculated the crystal as relaxed in r²SCAN, with no atom moved, in B3LYP, which has 20% exact exchange at every range, with parameters fitted to molecules."], "in_general": "Bands and any moments are made self-consistent in the hybrid from the ground state's magnetic order, with atoms held and without spin–orbit coupling. The less a crystal screens, the more exact exchange it needs. In our tests against 125 nonmagnetic solids' measured gaps, HSE06 was mostly nearer where PBE0 gave under 5 eV, which averaged 0.5 too wide. PBE0 was nearer above. Beyond 6.5 eV both fell short. The DFT code gives the levels and the moments, and our own scripts find the band edges among them.", "caveats": ["The real crystal has O and N mixed. This is an ordered model of it."]}, "notes": ["The DFT code calculated the crystal as relaxed in r²SCAN, with no atom moved, in B3LYP, which has 20% exact exchange at every range, with parameters fitted to molecules."], "structure": {"cell": {"a": 7.788, "b": 5.559, "c": 5.667}, "sites": [["Ca", "2a", 0, 0.2352, 0], ["Ca", "2b", 0.5, 0.2565, 0.0825], ["Ta", "4c", 0.2543, 0.2645, 0.5469], ["O", "2a", 0, 0.329, 0.5475], ["O", "2b", 0.5, 0.1531, 0.5026], ["O", "4c", 0.2034, 0.0378, 0.2348], ["N", "4c", 0.2953, 0.4643, 0.8154]], "relaxed_in": "r²SCAN", "starting_structure": "a calculated one from the Materials Project"}, "values": {"band_gap_by_B3LYP_in_eV": 3.07}, "notes_on_the_results": {"notes": ["Band gap (B3LYP): 3.07 eV, indirect, from the zone-boundary point k = (0.5, 0, 0) to Γ. The least direct gap is 3.13 eV, at Γ. r²SCAN's own gap is 2.01 eV, and its least direct gap is 2.06 eV. Here k is in the reciprocal axes of the conventional cell."]}, "run_times": {"this_calculation": ["B3LYP single point with band energies (20 atoms, 32 k-points, bands at 1 k-point): 50 s on 16 vCPUs (AMD EPYC)."]}}